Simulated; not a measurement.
{"formula": "K2SCl4", "space_group": "I4/mmm", "property": "refractive index and optical absorption", "method": {"name": "r²SCAN+rVV10 by independent particles, moved to HSE06's gap, without excitons, local fields, phonons or spin–orbit coupling", "program": "dft", "known_error": "In our tests on 54 crystals with direct gaps over 1.2 eV, it missed the refractive index measured below the gap by 3% on average, while Abbe numbers were about a quarter too high, and absorption near the edge was often only half the measured."}, "notes": ["Local fields, which are strong in a molecule or a molecular ion, would lower the index most along its bonds, and can halve the birefringence.", "The onsets share the error of HSE06's gap. In our tests on 150 semiconductors to which it gave 1 to 4 eV, HSE06 missed the measured gap by 0.3 eV on average, and was up to about 1 eV too narrow in ionic ones.", "Coordinates of k are in the reciprocal axes of the conventional cell.", "The remaining notes are on the crystal's structure and ground state.", "The gap of a halide in r²SCAN+rVV10 is typically 25 to 35% too narrow, by our tests."], "values": {"refractive_index_at_long_wavelengths": 1.88, "electronic_permittivity": 3.54, "refractive_index_at_589_nm": 1.95, "refractive_index_at_589_nm_by_polarisation": {"across c": 2.12, "along c": 1.58}, "birefringence_at_long_wavelengths": 0.459, "birefringence_at_589_nm": 0.539, "abbe_number": 16, "onset_of_direct_absorption_at_1_per_μm_eV": 4.13, "onset_above_band_gap_eV": 0.7, "onset_of_direct_absorption_at_10_per_μm_eV": 4.51, "direct_absorption_at_589_nm_per_μm": 0, "efficiency_of_an_ideal_solar_cell_0.5_μm_thick_by_direct_absorption_percent": 0.4}, "structure": {"cell": {"a": 6.959, "c": 8.132}, "sites": [["K", "4d", 0, 0.5, 0.25], ["S", "2a", 0, 0, 0], ["Cl", "8h", 0.2401, 0.2401, 0]], "relaxed_in": "r²SCAN+rVV10", "starting_structure": "a calculated one from the Alexandria database"}, "ground_state": {"method": "r²SCAN+rVV10", "program": "dft", "energy_above_hull_meV_per_atom": 61, "magnetic_order": "none"}, "notes_on_the_results": {"notes": ["Every transition is moved up by 1.00 eV, which makes the least direct gap 3.51 eV, as in HSE06. The band gap in HSE06 is 3.43 eV, and without phonons nothing is absorbed between the two.", "The transition across r²SCAN+rVV10's least direct gap, at a point near k = (0.53, 0, 0), is weak: its Kane energy 2|p|²/m is 0.02 eV, as a mean over polarisations (0.00 across c and 0.06 along c). The first transition at that point whose mean Kane energy is 1 eV or more lies 1.01 eV higher.", "Direct absorption that is under 1 per μm, but can still matter in a thick piece, begins at the least direct gap of 3.51 eV.", "Some polarisation reaches 1 per μm at 3.54 eV, and each has done so by 4.10 eV. But they don't all reach it at once until 6.39 eV. By axis, it is first reached at 4.10 eV across c and 3.54 eV along c.", "Up to 11 eV, the mean ε₂, smoothed by 0.1 eV, has 5 peaks, of which the lowest in energy and the most prominent are 8.2 at 4.8 eV, 6.6 at 5.9 eV, 2.8 at 6.7 eV and 0.98 at 8.4 eV."]}, "run_times": {"this_property": ["HSE06 single point with band energies (7 atoms, 75 k-points, bands at 5 k-points): 14 s on 16 vCPUs (Intel Xeon).", "r²SCAN+rVV10 single point with independent-particle optics (7 atoms, 5×5×5 k-mesh, 62 bands, k·p interpolation between the k-points): 51 s on 4 vCPUs (Intel Xeon).", "r²SCAN+rVV10 single point with independent-particle optics (7 atoms, 5×5×5 k-mesh, 1 k-point for the optics, 16 empty bands): 19 s on 4 vCPUs (Intel Xeon).", "Together these used 8.4 vCPU-minutes."]}}